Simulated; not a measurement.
{"formula": "Mg(OH)2", "space_group": "P-3m1", "property": "the electronic and static permittivities, Born charges and optical vibrations at Γ", "method": {"name": "the dielectric response, starting from the crystal as relaxed in revPBE", "program": "our DFT code", "run_in": "revPBE", "as_run": ["Our DFT code calculated the response to a field and the vibrations at Γ by perturbation theory in revPBE, for the relaxed crystal."], "by_quantity": ["birefringence: revPBE, of the electrons alone, at long wavelengths; in size", "refractive index: revPBE, of the electrons alone, at long wavelengths"], "in_general": "Perturbation theory gives the electronic permittivity and, except in most magnets, the Born charges. Where it can't take the ground state's functional, another stands in. Harmonic vibrations give the ions' part. Against measurements, r²SCAN's electronic permittivity was typically 5% off (HSE06's 2%), at worst 31% high or 66% low, and the top frequency 3%. Across 120 crystals, r²SCAN's static permittivity was typically 4% off below 20, and 21% above. Our DFT code gives the electrons' response and force constants. A repeat uses VASP. Our own scripts take slopes where runs give only forces or Berry phases, impose symmetry and sum rules, find the modes, and apply Gonze and Lee's formulas."}, "notes": ["Our DFT code calculated the response to a field and the vibrations at Γ by perturbation theory in revPBE, for the relaxed crystal."], "caution": "Some of these results are doubtful; see the notes after them.", "values": {"electronic_permittivity": 2.29, "static_permittivity": 5.3, "refractive_index": 1.512, "birefringence": 0.027, "lowest_optical_vibration_at_Γ_in_cm⁻¹": 252, "highest_vibration_at_Γ_without_the_longitudinal_shift_in_cm⁻¹": 3793, "highest_vibration_at_Γ_with_the_longitudinal_shift_in_cm⁻¹": 3795}, "structure": {"cell": {"a": 3.225, "c": 5.767}, "sites": [["Mg", "1a", 0, 0, 0], ["O", "2d", "1/3", "2/3", 0.1806], ["H", "2d", "1/3", "2/3", 0.3478]], "relaxed_in": "revPBE", "starting_structure": "a measured one from the Crystallography Open Database"}, "notes_on_the_results": {"notes": ["Electronic permittivity ε∞, with the ions held: 2.31 in the plane of a and b and 2.23 along c, with a mean of 2.29. Well below the gap and above the vibrations, the mean gives a refractive index of 1.512, and the birefringence is 0.027, with the lower index for a field along c.", "Born charges in e, as means over directions: Mg +1.95 (principal values +1.66, +2.09 and +2.09), O −1.23 (principal values −1.39, −1.39 and −0.92), H +0.26.", "Static permittivity, with the ions free and the cell held: 6.42 in the plane of a and b and 2.99 along c, with a mean of 5.28. Of the 2.99 that the ions add to the mean, 1.38 comes from the vibration at 440 cm⁻¹ (kinetic energy 89% H), 1.35 from that at 330 cm⁻¹ (58% Mg and 35% O) and 0.25 from that at 493 cm⁻¹ (58% Mg and 39% O). The polar vibrations' mean frequency, weighted by what each adds and taken over inverse squares, is 381 cm⁻¹.", "Optical vibrations at Γ, without the longitudinal shift, in cm⁻¹: 252 (×2), 330* (×2), 422, 440* (×2), 493*, 535 (×2), 3782, 3793*. Those marked * are infrared-active. The lowest one's kinetic energy is 98% O, and the highest one's 94% H. With the field that a long polar wave brings, the highest frequency in any direction is 3795 cm⁻¹."], "on_the_method": {"caveats": ["Its layers, chains or molecules are all but unbound in this functional, so its volume probably depends on where the relaxation stopped."]}}, "run_times": {"this_calculation": ["Our DFT code, revPBE DFPT Γ-point phonons, permittivity and Born charges with their ground state (5 atoms, 196 k-points, 256-point k-mesh for the field's response in a reduced basis): 19 s on 4 vCPUs (Intel Xeon)."]}}